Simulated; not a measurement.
{"formula": "Na3Cd2AuO6", "space_group": "C2/m", "property": "effective masses", "method": {"name": "r²SCAN without spin–orbit coupling or phonons, as the bare bands' conductivity masses, averaged over each edge's carriers at 300 K", "program": "The DFT code and BoltzTraP2 26.3.1", "known_error": "We have no test on the edges of a gap that may lie between d levels, whose masses depend strongly on the functional."}, "notes": ["A carrier's mass is the harmonic mean over directions.", "The distance to the next band is the least at one k-point, among the states within 0.1 eV of the edge.", "Spin–orbit coupling on its heavy atoms can change the masses markedly.", "Coordinates of k are in the reciprocal axes of the conventional cell.", "The remaining notes are on the crystal's structure and ground state.", "The gap of an oxide of Zn, Cd, In or tetravalent Sn in r²SCAN is often half the real one."], "caution": "Some of these results are doubtful; see the notes after them.", "values": {"electron_mass_mₑ": 2.0, "electron_masses_by_direction_mₑ": {"at 6° from [101]": 1.0, "along b": 3.1, "at 6° from [10−1]": 5.4}, "electron_density_of_states_mass_mₑ": 2.6, "effective_density_of_conduction_states_at_300_K_per_cm3": 1e+20, "conduction_bottom_at": "zone-boundary point k = (0, 1, 0.5)", "distance_to_the_next_conduction_band_eV": 0.32, "hole_mass_mₑ": 2.3, "hole_masses_by_direction_mₑ": {"at 12° from the normal to the bc plane": 1.7, "at 12° from c": 2.6, "along b": 2.9}, "hole_density_of_states_mass_mₑ": 3.6, "effective_density_of_valence_states_at_300_K_per_cm3": 1.7e+20, "valence_top_at": "zone-boundary point k = (0.5, 0.5, −0.5)", "distance_to_the_next_valence_band_eV": 0.14}, "structure": {"cell": {"a": 5.71, "b": 9.835, "c": 5.688, "beta": 110.12}, "sites": [["Na", "2a", 0, 0, 0], ["Na", "4g", 0, 0.3359, 0], ["Cd", "4h", 0, 0.1669, 0.5], ["Au", "2d", 0, 0.5, 0.5], ["O", "4i", 0.276, 0, 0.7098], ["O", "8j", 0.2191, 0.3523, 0.7182]], "relaxed_in": "r²SCAN", "starting_structure": "a calculated one from the Alexandria database"}, "ground_state": {"method": "r²SCAN", "program": "dft", "energy_above_hull_meV_per_atom": 0, "magnetic_order": "none"}, "notes_on_the_results": {"notes": ["The gap of these bands, 1.78 eV, is well under HSE06's with spin–orbit coupling, 2.98, so their edges may be other states than the real ones, or have other shapes."]}, "run_times": {"this_property": ["r²SCAN single point with band energies (12 atoms, 4×4×4 k-mesh, bands at 107 k-points): 25 s on 4 vCPUs (Intel Xeon).", "r²SCAN single point with band energies, 4 runs (12 atoms, 4×4×4 k-mesh): from 11 s (bands at 320 k-points) to 20 s (bands at 292 k-points) on 16 vCPUs (Intel Xeon), summing to 64 s.", "BoltzTraP2, band interpolation and Boltzmann transport (12 atoms, 6 bands, 621 irreducible k-points): 8 s on 4 vCPUs (AMD EPYC).", "Together these used 19 vCPU-minutes."]}}